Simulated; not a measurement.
{"formula": "Pb2SiS4", "space_group": "P2_1/c", "property": "relaxed structure and formation energy", "method": {"name": "r²SCAN", "program": "dft", "known_error": "On compounds other than oxides and halides in our tests, it missed measured formation enthalpies by 0.06 eV per atom and volumes by 1.6% on average. Its competing phases and elements may have used one too. Put on one zero, their energies agreed within 0.13 meV per atom in nine of ten, but about one magnetic run in fifty ended in another state."}, "notes": ["The values with spin–orbit coupling rest on a further run, with no atom moved. All the others leave it out. In our tests on four compounds of Pb, formation energies lay 0.12 eV per atom below measured enthalpies on average without the coupling, and 0.03 below with it.", "The hull is built from a list of measured and predicted phases of these elements, in the same method. Most of those were relaxed by a learned potential and then loosely by DFT, which in a few left the potential's cell as it was.", "Without spin–orbit coupling, which lowers free atoms of Tl, Pb, Bi and Po, the cohesive energy is too high.", "A label such as Pb1 counts that element's sites, in the structure's order.", "The formation energy is relative to fcc Pb, diamond Si and orthorhombic S₈.", "The gap in r²SCAN is typically 20 to 30% too narrow, by our tests.", "With spin–orbit coupling a gap in r²SCAN is usually too narrow, so it needn't be nearer the real one than the gap without."], "caution": "Some of these results are doubtful; see the notes after them.", "structure": {"cell": {"a": 6.637, "b": 6.823, "c": 16.862, "beta": 108.56}, "sites": [["Pb", "4e", 0.2436, 0.2949, 0.0215], ["Pb", "4e", 0.2641, 0.1739, 0.7897], ["Si", "4e", 0.2103, 0.7419, 0.3977], ["S", "4e", -0.0056, 0.489, 0.1396], ["S", "4e", -0.0153, 0.5099, 0.6243], ["S", "4e", 0.3807, 0.7221, 0.0273], ["S", "4e", 0.42, 0.7161, 0.3251]], "relaxed_in": "r²SCAN", "before_relaxation": {"source": "a measured one from the Crystallography Open Database", "space_group": "P2_1/c", "cell": {"a": 6.472, "b": 6.634, "c": 16.832, "beta": 108.8}, "sites": [["Pb", "4e", 0.2363, 0.2494, 0.0223], ["Pb", "4e", 0.2631, 0.1883, 0.7854], ["Si", "4e", 0.2061, 0.7483, 0.3936], ["S", "4e", 0.0008, 0.5014, 0.1388], ["S", "4e", 0.0052, 0.5007, 0.6355], ["S", "4e", 0.3779, 0.7398, 0.0227], ["S", "4e", 0.4209, 0.7279, 0.3232]]}}, "values": {"formation_energy_eV_per_atom": -0.75, "energy_above_hull_meV_per_atom": 5, "cohesive_energy_eV_per_atom": 3.91, "band_gap_eV": 2.53, "gap_is_direct": false, "least_direct_gap_eV": 2.55, "density_g_per_cm3": 5.24, "volume_Å3_per_atom": 25.86, "magnetic_order": "none", "formation_energy_with_spin_orbit_eV_per_atom": -0.679, "band_gap_with_spin_orbit_eV": 2.07, "least_direct_gap_with_spin_orbit_eV": 2.1, "dimensions_of_bonding": 3, "is_polar": false, "nearest_neighbours_Å": {"Si–S": 2.11, "Pb–S": 2.76}, "neighbours": {"Pb1": "6 S at 2.87 to 3.25 Å [1 more S at 3.49 Å]", "Pb2": "6 S (3 at 2.76 to 2.85 and 3 at 3.31 to 3.36 Å) [1 more S at 3.63 Å]", "Si": "4 S (1 at 2.11 and 3 at 2.13 Å) [SiS₄ tetrahedron]", "S1": "1 Si at 2.13 Å and 4 Pb at 2.82 to 3.31 Å", "S2": "1 Si at 2.11 Å and 2 Pb at 2.76 and 3.12 Å", "S3": "1 Si at 2.13 Å and 3 Pb (1 at 2.87, 1 at 3.05 and 1 at 3.31 Å)", "S4": "1 Si at 2.13 Å and 3 Pb (1 at 2.85, 1 at 2.88 and 1 at 3.36 Å)"}, "shortest_distances_of_other_pairs_Å": {"Pb–Si": 3.45}, "lowest_mixture_of_other_formulas": [{"formula": "PbSiS3", "space_group": "P2_1/c", "share_of_atoms": 0.714, "formation_energy_eV_per_atom": -0.756, "structure_is_by_analogy": true}, {"formula": "PbS", "space_group": "Fm-3m", "share_of_atoms": 0.286, "formation_energy_eV_per_atom": -0.666, "structure_is_from": "the Materials Project"}], "energy_above_that_mixture_meV_per_atom": -19}, "measured": ["Measured at an unlisted temperature: a = 6.472 Å, b = 6.634 Å, c = 16.832 Å and β = 108.80° (Iglesias and Steinfink, Journal of Solid State Chemistry 6, 93, 1973; COD 1527565). The relaxed volume is 5.8% larger. In the measured cell, the relaxed fractional coordinates put the farthest atom 0.31 Å from its measured place.", "Measured: density 5.51 g/cm³ (monoclinic, calculated from X-ray cell).", "Measured: density 5.44 g/cm³ (monoclinic, directly measured density).", "Measured: volume 24.43 Å³/atom (diffraction)."], "notes_on_the_results": {"notes": ["DFT reaches this structure both by itself and after a learned potential has taken the relaxation's first steps. No distortion of lower symmetry was looked for, except any that an order of spins or orbitals brings, so the crystal may be unstable against one.", "Its volume ends 6% larger than in the measured structure from which it began, which is beyond the usual error.", "Through its 6 S, Pb1 shares a face with 1 Pb, edges with 3 Pb and 2 Si, and corners with 4 Pb (Pb–S–Pb 111 to 172°) and 2 Si. Through its 6 S, Pb2 shares a face with 1 Pb, edges with 1 Pb and 1 Si, and corners with 8 Pb (Pb–S–Pb 102 to 172°) and 4 Si. Through its 4 S, Si shares edges with 3 Pb, and corners with 6 Pb.", "The crystal lies 5 meV per atom above another structure of this formula, one built by analogy with a form of Pb₂SiSe₄, in space group P2_1/c too but with its atoms arranged differently. That structure has a formation energy of −0.755 eV per atom and 26.3 Å³ per atom, and is listed with 28 atoms in its primitive cell. On its own mesh of k-points, that structure's gap is 2.6 eV in r²SCAN.", "The relaxed crystal is itself among the listed phases, one from the Materials Project, and the Materials Project or the COD lists a sample in its space group.", "No moments survive from a start with parallel spins.", "The band gap is indirect, from a point near k = (0.33, 0, −0.33) to the zone-boundary point k = (0.5, 0, 0). At their nearest, the two edges' k-points lie 0.24 Å⁻¹ apart. The least direct gap lies at the zone-boundary point k = (0.5, 0, 0). Here k is in the reciprocal axes of the conventional cell."]}, "run_times": {"relaxation_and_ground_state": ["The learned potential PET-MAD, first guess at the structure, which DFT may not use (28 atoms): 14 s on 4 vCPUs (AMD EPYC).", "r²SCAN single point, 2 runs (28 atoms, 18 k-points, spin-polarised): 15 to 16 s each on 16 vCPUs (AMD EPYC).", "r²SCAN single point (28 atoms, 8 k-points): 15 s on 4 vCPUs (AMD EPYC).", "r²SCAN relaxation, 3 runs (28 atoms): from 11 s (12 k-points, 7 steps) to 20 s (18 k-points, 9 steps) on 16 vCPUs (AMD EPYC), summing to 46 s.", "r²SCAN single point with band energies, 2 runs (28 atoms, 18 k-points): 13 s (bands at 26 k-points) and 24 s (bands at 57 k-points) on 16 vCPUs (AMD EPYC).", "r²SCAN+SOC single point with band energies, 2 runs (28 atoms, 8 k-points): 26 s (bands at 12 k-points) and 30 s (with a search for the band edges over many further k-points) on 16 vCPUs (AMD EPYC).", "Together these used 47 vCPU-minutes."]}}